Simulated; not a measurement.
{"material": "amorphous SiO₂/largely crystalline HfO₂ with an oxide layer of 50% In and 50% Sr", "family": "dipole layers between amorphous silica and largely crystalline hafnia", "design": {"dopant": "Sr", "codopant": "In", "share": 50}, "added_cations_1e14_per_cm2": {"In": 3.63, "Sr": 3.63}, "method": "Learned potentials made this structure. NEP89 quenched the two films, and PET-MAD relaxed them, and then, with every mass set to 25 u, melted the middle of the stack at 5000 K, held it at 3200 K for 4.5 ps, cooled it to 1400 K in 9 ps and then to 100 K, and relaxed it. r²SCAN at 500 eV (PAW, Γ point, dipole correction) then relaxed it for up to 12 steps, towards 0.12 eV/Å. Atoms tagged 0 stayed where the potentials put them, and those tagged 2 moved as one body. The undoped stacks' and crystalline oxides' values were calculated beforehand in the DFT code, with the same PAW files. A threshold shift is the vacuum step of a blank, which is the same stack with a layer of HfO₂, less this stack's.", "check_against_measurements": "This method missed its check: for six elements, differences between mean shifts were 0.32 V off, where 0.25 was allowed and predicting no change gives 0.44. That supports a large change's direction, and not its size. The other quantities are unchecked. No measured shift was compared for In. Measured with Sr alone, in other stacks: the most negative of five caps of unknown dose (Kirsch et al., Applied Physics Letters, 2008), whose shifts were 0.25 to 0.6 V in size (Sivasubramani et al., VLSI Symposium 2007).", "limits": "There is no silicon channel, gate metal or fixed charge, and the layer was put at the interface by hand. The potentials have no explicit long-range electrostatics. PET-MAD's energies favour large dipoles more than r²SCAN's do, so it probably exaggerates differences between layers. The slab's free faces can set its gap. The melt's height is fixed by an assumed volume for each oxide, which the added thickness mostly repeats.", "note": "This is one small glass. Its step scatters from glass to glass by 0.6 to 1.2 V, depending on the layer, so only the mean of many is a prediction. A state's shares are as the DFT code divides it among the atoms, and another division would give other shares.", "zero_of_the_shifts": "The blank only adds HfO₂ to HfO₂, which should shift nothing, yet its vacuum step lies 0.26 ± 0.05 V from that of the stack with no layer, for an unknown cause. So the zero of these shifts is unsure by about that much, and those from the blank were mostly more negative than the measured ones.", "threshold_shift_of_all_cells_V": {"mean": -0.814, "standard_error": 0.07, "cells": 127, "mean_from_the_stack_with_no_layer": -0.549}, "r2SCAN": {"vacuum_step_hafnia_less_silica_eV": -0.497, "slab_gap_eV": 3.026, "highest_filled_state_shares": {"O": 0.96, "Si": 0.0, "Hf": 0.04, "Sr": 0.0, "In": 0.0}, "lowest_empty_state_shares": {"O": 0.56, "Si": 0.05, "Hf": 0.04, "Sr": 0.03, "In": 0.33}, "threshold_shift_V": -0.674, "largest_force_left_eV_per_angstrom": 0.119, "dopants": {"In": {"effective_coordination_number": 4.84, "oxygen_bond_angstrom": 2.127, "share_of_its_oxygens_on_Si": 0.58, "share_of_its_oxygens_on_Hf": 0.47}, "Sr": {"effective_coordination_number": 5.8, "oxygen_bond_angstrom": 2.552, "share_of_its_oxygens_on_Si": 0.65, "share_of_its_oxygens_on_Hf": 0.43}}, "Si_O_Si_bridges": 38, "oxygens_on_one_Si": 20, "O_O_bonds": 0}, "structure_from_the_learned_potentials": {"cell_angstrom": [10.5, 10.5, 29.0], "elements": "O O O O O Si Si O O O O O O O Si O O Si O O O Si Si Si Si O O Si O O O Si O Si O O O O O O O Si O O O Si O Si O O Si Si O O Si O Si O O Si Si O O O Si O Si O O Si O Si Hf Hf Hf Hf Hf O O O O Hf O O Hf O Hf Hf Hf O O O O Hf O Hf O O O O O O O O O O O O O O O Hf Hf O Hf O Hf O O O Hf O Hf O O O O Hf O Hf O Hf Hf Hf O O O O O O O O O Hf O O Sr Sr Sr O Sr O In O In O In O O O O In", "tags": "111011110011111000011110100010110000011011011000010000010010110001100001212121212122212122111222111222212211211212212212111122111111212212212211111111111111111111", "positions_angstrom": [[10.005, 1.469, 14.781], [2.403, 7.647, 10.581], [2.228, 4.523, 10.165], [6.349, 4.383, 5.906], [6.786, 8.996, 9.384], [2.369, 7.385, 12.173], [0.207, 2.053, 13.373], [3.347, 8.388, 13.019], [3.03, 7.819, 6.258], [0.044, 4.913, 8.636], [10.419, 0.46, 9.934], [6.372, 2.139, 19.265], [7.926, 0.577, 10.629], [7.265, 5.203, 11.694], [9.494, 0.372, 15.933], [4.617, 9.996, 6.426], [5.6, 1.878, 5.912], [1.66, 4.864, 8.692], [2.139, 3.711, 7.66], [0.903, 7.407, 12.855], [7.229, 8.841, 11.991], [6.488, 6.769, 15.249], [2.503, 8.979, 9.612], [7.954, 4.515, 6.17], [6.343, 5.077, 10.396], [3.749, 8.804, 8.607], [10.024, 2.492, 7.592], [2.183, 3.877, 6.039], [6.546, 3.487, 9.883], [4.959, 3.397, 7.985], [5.788, 9.611, 15.123], [7.322, 3.412, 18.933], [3.728, 3.622, 5.609], [8.817, 10.15, 6.306], [9.662, 0.844, 5.574], [1.021, 2.878, 5.444], [1.15, 9.013, 8.605], [4.754, 5.073, 10.868], [6.517, 6.33, 9.364], [2.187, 6.271, 8.097], [0.393, 3.62, 13.606], [3.305, 4.59, 11.385], [5.723, 0.973, 8.385], [9.236, 8.731, 10.19], [1.51, 1.161, 13.08], [6.803, 7.678, 8.457], [1.872, 5.429, 5.631], [10.202, 9.527, 9.088], [5.679, 7.827, 7.288], [9.598, 1.747, 12.204], [5.149, 3.364, 6.358], [10.038, 2.383, 5.964], [9.385, 9.998, 7.807], [8.171, 4.303, 7.785], [5.798, 0.552, 6.802], [4.612, 2.007, 10.456], [9.48, 3.697, 8.534], [8.848, 3.365, 5.424], [6.75, 5.206, 15.291], [4.233, 8.568, 7.093], [7.765, 9.444, 10.586], [9.242, 2.914, 9.939], [7.244, 10.468, 6.423], [8.555, 5.945, 5.653], [9.135, 7.288, 6.373], [3.366, 3.317, 12.35], [5.457, 2.411, 9.179], [8.223, 7.359, 7.732], [0.26, 7.228, 6.55], [1.817, 6.752, 6.586], [8.934, 8.699, 5.571], [9.342, 1.444, 10.631], [1.013, 1.447, 23.14], [4.55, 5.055, 19.451], [3.607, 3.197, 22.055], [9.863, 8.436, 19.416], [8.855, 6.697, 22.032], [2.255, 1.409, 18.779], [2.491, 4.945, 21.76], [5.483, 10.445, 17.556], [7.736, 4.948, 21.747], [2.392, 3.242, 17.941], [4.978, 3.201, 23.529], [7.42, 10.191, 23.565], [6.272, 1.445, 23.151], [6.436, 4.792, 19.106], [3.608, 6.698, 22.052], [4.719, 0.777, 15.648], [8.853, 10.196, 22.031], [2.164, 3.194, 23.576], [4.064, 4.789, 17.484], [9.115, 6.612, 19.948], [10.236, 0.82, 17.292], [6.272, 4.946, 23.149], [10.222, 3.196, 23.507], [1.017, 4.944, 23.142], [7.905, 0.451, 16.183], [3.224, 9.919, 15.548], [9.163, 10.281, 19.879], [5.017, 1.453, 21.57], [5.018, 8.447, 21.568], [7.421, 6.697, 23.563], [2.163, 6.697, 23.569], [5.799, 7.452, 16.614], [7.737, 8.446, 21.744], [10.264, 1.45, 21.55], [7.57, 3.38, 17.319], [8.717, 3.529, 19.792], [10.265, 8.451, 21.552], [8.611, 8.406, 17.714], [3.801, 3.197, 19.791], [6.274, 8.444, 23.147], [9.653, 7.372, 16.143], [7.42, 3.198, 23.565], [1.016, 8.448, 23.14], [3.822, 10.074, 19.908], [3.606, 10.2, 22.051], [4.976, 10.2, 23.523], [3.758, 6.804, 19.981], [2.162, 10.197, 23.573], [2.715, 8.467, 19.361], [10.139, 5.779, 17.473], [4.578, 1.283, 19.125], [3.306, 7.81, 17.561], [10.223, 6.698, 23.506], [4.977, 6.698, 23.528], [9.934, 5.944, 14.723], [3.998, 8.041, 15.644], [2.752, 5.777, 12.417], [1.928, 6.204, 17.205], [0.374, 3.122, 18.602], [10.406, 5.057, 19.39], [8.854, 3.198, 22.032], [0.273, 1.074, 19.205], [2.489, 1.449, 21.757], [10.265, 4.945, 21.554], [4.145, 2.12, 17.204], [2.492, 8.45, 21.759], [5.015, 4.951, 21.569], [1.035, 7.759, 16.265], [10.221, 10.202, 23.505], [7.736, 1.446, 21.754], [4.698, 0.574, 13.146], [6.96, 9.327, 16.805], [5.403, 7.242, 14.124], [1.978, 4.972, 18.934], [9.607, 3.754, 16.063], [5.947, 2.86, 12.563], [8.803, 6.781, 12.661], [1.065, 9.67, 19.279], [1.332, 9.506, 14.162], [2.6, 10.225, 10.576], [3.189, 1.243, 11.787], [7.834, 7.665, 15.096], [5.413, 9.127, 13.011], [1.052, 7.198, 19.098], [1.42, 5.328, 14.213], [1.623, 4.274, 16.285], [5.503, 2.467, 14.914], [9.802, 9.402, 15.355], [2.924, 6.394, 15.294], [5.677, 3.831, 16.448]]}, "structure_after_r2SCAN": {"cell_angstrom": [10.5, 10.5, 29.0], "elements": "O O O O O Si Si O O O O O O O Si O O Si O O O Si Si Si Si O O Si O O O Si O Si O O O O O O O Si O O O Si O Si O O Si Si O O Si O Si O O Si Si O O O Si O Si O O Si O Si Hf Hf Hf Hf Hf O O O O Hf O O Hf O Hf Hf Hf O O O O Hf O Hf O O O O O O O O O O O O O O O Hf Hf O Hf O Hf O O O Hf O Hf O O O O Hf O Hf O Hf Hf Hf O O O O O O O O O Hf O O Sr Sr Sr O Sr O In O In O In O O O O In", "tags": "111011110011111000011110100010110000011011011000010000010010110001100001212121212122212122111222111222212211211212212212111122111111212212212211111111111111111111", "positions_angstrom": [[9.956, 1.517, 14.674], [2.454, 7.649, 10.528], [2.219, 4.514, 10.157], [6.349, 4.383, 5.906], [6.784, 9.018, 9.334], [2.336, 7.428, 12.12], [0.163, 2.07, 13.276], [3.304, 8.425, 12.985], [3.03, 7.819, 6.258], [0.044, 4.913, 8.636], [10.42, 0.469, 9.91], [6.353, 2.218, 19.05], [7.907, 0.595, 10.52], [7.265, 5.175, 11.663], [9.406, 0.392, 15.78], [4.617, 9.996, 6.426], [5.6, 1.878, 5.912], [1.66, 4.864, 8.692], [2.139, 3.711, 7.66], [0.842, 7.508, 12.697], [7.224, 8.875, 11.926], [6.452, 6.77, 15.04], [2.503, 8.994, 9.601], [7.954, 4.515, 6.17], [6.337, 5.078, 10.375], [3.749, 8.804, 8.607], [10.024, 2.492, 7.592], [2.183, 3.877, 6.039], [6.543, 3.49, 9.858], [4.959, 3.397, 7.985], [5.74, 9.6, 14.988], [7.312, 3.477, 18.722], [3.728, 3.622, 5.609], [8.817, 10.15, 6.306], [9.662, 0.844, 5.574], [1.021, 2.878, 5.444], [1.15, 9.013, 8.605], [4.745, 5.101, 10.821], [6.515, 6.343, 9.356], [2.187, 6.271, 8.097], [0.344, 3.642, 13.433], [3.306, 4.622, 11.369], [5.723, 0.973, 8.385], [9.228, 8.737, 10.173], [1.475, 1.196, 12.981], [6.803, 7.678, 8.457], [1.872, 5.429, 5.631], [10.202, 9.527, 9.088], [5.679, 7.827, 7.288], [9.53, 1.719, 12.153], [5.149, 3.364, 6.358], [10.038, 2.383, 5.964], [9.385, 9.998, 7.807], [8.171, 4.303, 7.785], [5.798, 0.552, 6.802], [4.581, 2.043, 10.429], [9.48, 3.697, 8.534], [8.848, 3.365, 5.424], [6.703, 5.204, 15.058], [4.233, 8.568, 7.093], [7.761, 9.468, 10.534], [9.236, 2.93, 9.931], [7.244, 10.468, 6.423], [8.555, 5.945, 5.653], [9.135, 7.288, 6.373], [3.377, 3.363, 12.345], [5.455, 2.413, 9.172], [8.223, 7.359, 7.732], [0.26, 7.228, 6.55], [1.817, 6.752, 6.586], [8.934, 8.699, 5.571], [9.323, 1.444, 10.583], [1.015, 1.518, 22.924], [4.553, 5.127, 19.249], [3.609, 3.268, 21.839], [9.856, 8.508, 19.207], [8.857, 6.768, 21.816], [2.229, 1.493, 18.63], [2.493, 5.017, 21.544], [5.456, 10.483, 17.41], [7.738, 5.019, 21.531], [2.372, 3.298, 17.756], [4.98, 3.272, 23.312], [7.422, 10.262, 23.349], [6.274, 1.516, 22.935], [6.435, 4.863, 18.876], [3.61, 6.77, 21.836], [4.713, 0.808, 15.506], [8.855, 10.268, 21.815], [2.166, 3.266, 23.36], [4.033, 4.85, 17.297], [9.11, 6.686, 19.742], [10.157, 0.826, 17.134], [6.274, 5.018, 22.932], [10.224, 3.268, 23.291], [1.019, 5.016, 22.926], [7.813, 0.46, 16.004], [3.194, 9.981, 15.414], [9.141, 10.341, 19.679], [5.019, 1.524, 21.354], [5.02, 8.518, 21.352], [7.423, 6.768, 23.347], [2.165, 6.768, 23.353], [5.771, 7.436, 16.415], [7.739, 8.517, 21.528], [10.266, 1.521, 21.334], [7.565, 3.437, 17.114], [8.7, 3.584, 19.589], [10.267, 8.522, 21.336], [8.576, 8.432, 17.528], [3.794, 3.278, 19.587], [6.276, 8.516, 22.931], [9.606, 7.391, 15.961], [7.422, 3.269, 23.349], [1.018, 8.519, 22.924], [3.802, 10.14, 19.704], [3.608, 10.271, 21.835], [4.978, 10.271, 23.307], [3.741, 6.867, 19.76], [2.164, 10.269, 23.356], [2.694, 8.542, 19.171], [10.107, 5.834, 17.293], [4.558, 1.349, 18.943], [3.277, 7.886, 17.367], [10.225, 6.769, 23.29], [4.979, 6.77, 23.312], [9.948, 5.965, 14.558], [3.964, 8.091, 15.453], [2.72, 5.82, 12.363], [1.904, 6.291, 17.048], [0.334, 3.179, 18.345], [10.381, 5.112, 19.192], [8.856, 3.269, 21.816], [0.247, 1.142, 19.024], [2.491, 1.52, 21.541], [10.267, 5.016, 21.338], [4.102, 2.17, 17.026], [2.494, 8.522, 21.543], [5.017, 5.023, 21.353], [0.974, 7.831, 16.102], [10.223, 10.274, 23.289], [7.738, 1.518, 21.538], [4.701, 0.602, 13.055], [6.904, 9.325, 16.668], [5.368, 7.245, 13.922], [1.935, 5.023, 18.745], [9.612, 3.778, 15.926], [5.974, 2.92, 12.532], [8.834, 6.801, 12.526], [1.046, 9.744, 19.057], [1.271, 9.548, 14.072], [2.597, 10.244, 10.553], [3.176, 1.289, 11.754], [7.805, 7.65, 14.885], [5.39, 9.148, 12.893], [1.049, 7.261, 18.903], [1.42, 5.287, 14.109], [1.616, 4.327, 16.088], [5.524, 2.487, 14.794], [9.708, 9.435, 15.168], [2.878, 6.458, 15.142], [5.652, 3.889, 16.288]]}, "run_times": ["melt and quench of 2 cells with the learned potential PET-MAD, 64 runs (162 atoms): 3,182 to 5,678 s each on 4 vCPUs (AMD EPYC, Intel Xeon).", "r²SCAN relaxation, 128 runs (162 atoms): 132 to 921 s each on 16 vCPUs (AMD EPYC, Intel Xeon).", "HSE06 single point, 4 runs (162 atoms): 503 to 770 s each on 16 vCPUs (AMD EPYC)."]}